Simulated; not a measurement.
{"material": "amorphous Al₆₉Y₂₅Si₆ oxide", "family": "silicate glasses and oxynitrides", "design": {"base": "Al", "second": "Y", "second_percent": 25, "third": "Si", "third_percent": 6, "fourth": null, "fourth_percent": 0, "nitrogen": 0}, "nominal_atomic_percent": {"Al": 27.27, "O": 60.47, "Si": 2.37, "Y": 9.88}, "method": "One cell of this glass, which learned potentials quenched from the melt and DFT then relaxed. One cell's values scatter about the glass's. Springs kept the hot anions from pairing. So fast a quench leaves more disorder than a real glass has, and the composition may really crystallise or unmix. VASP then calculated the cells in r²SCAN+rVV10 at one k-point, without spin. A cell counts as relaxed if no force is over 0.15 eV/Å. A learned potential proposes how the ions follow a strain or a field, and directions in which it slides are pinned. That can leave one cell's modulus a fifth too high. The moduli are Voigt's averages, an upper bound. Neighbours are counted within 1.32 times the cation's usual distance to its three nearest anions, and their means are over the cations. The mean bond length averages each kind of bond's median. The formation energy is from the elements' crystals and molecules, whose runs had their own cutoff and k-meshes, with no correction. The electrons' responses are plain r²SCAN's. The spectrum is of independent electrons on a finer mesh, with the empty bands raised by HSE06's shift. Tauc's line is fitted where α is 30,000 to 200,000 per cm, and no gap is given where it ends well below the cells' lowest transitions. The index is at 633 nm, from ε∞ in a finite field, with that spectrum's dispersion.", "check_against_measurements": {"summary": "Against measurements on dense films and bulk glasses of oxides and oxynitrides, this method's mean error, and its root-mean-square error in a change, were: density 1% low and 5% (45 cases); Young's modulus 18% low and 21% (29 cases); index 1% high and 3% (34 cases); dielectric constant κ 3% low and 37% (76 cases); Tauc gap 13% low and 23% (31 cases, and 1 with no value). Over amorphous materials of all sorts, they were 1% high and 2% for 50 bond lengths, and 1% high and 13% for 53 coordination numbers. No formation energy or thermal conductivity was compared.", "properties": {"density": {"bar": "met", "least_change_taken_as_resolved": "12%"}, "Young's modulus": {"bar": "missed, with an error in a change of 21% (23% among films), against a bar of 11% and 64% for predicting no change", "least_change_taken_as_resolved": "26%"}, "refractive index": {"bar": "missed, with an error in a change of 4.1% among films, against a bar of 3.5% and 19% for predicting no change", "least_change_taken_as_resolved": "7%"}, "dielectric constant κ": {"bar": "missed, with an error in a change of 37% (45% among films), against a bar of 15% and 90% for predicting no change", "least_change_taken_as_resolved": "45%"}, "Tauc gap": {"bar": "missed, with an error in a change of 23%, against a bar of 9% and 39% for predicting no change", "least_change_taken_as_resolved": "26%"}, "mean bond length": {"bar": "missed, with an error in a change of 2.7% among films, against a bar of 2% and 22% for predicting no change", "least_change_taken_as_resolved": "4%"}, "mean coordination number": {"bar": "missed, with an error in a change of 13% (15% among films), against a bar of 10% and 69% for predicting no change", "least_change_taken_as_resolved": "17%"}}}, "atoms_in_the_cell": {"Al": 28, "O": 61, "Si": 2, "Y": 10}, "density_g_per_cm3": 3.667, "youngs_modulus_gpa": 121.712, "mean_coordination": 4.875, "mean_bond_length_angstrom": 1.962, "formation_energy_ev_per_atom": -3.362, "static_dielectric_constant": 10.678, "refractive_index": 1.746, "tauc_gap_ev": 5.852, "bulk_modulus_gpa": 92.87, "shear_modulus_gpa": 47.485, "electronic_dielectric_constant": 2.992, "hse06_gap_between_levels_at_gamma_ev": 5.453, "failures": [], "structure_from_the_learned_potential": {"cubic_cell_side_angstrom": 10.672, "positions_angstrom": {"Al": [[7.64, 6.122, 4.193], [1.426, 0.645, 9.629], [9.118, 3.973, 5.776], [5.546, 8.324, 5.231], [0.088, 8.969, 5.058], [2.469, 6.737, 1.654], [1.444, 4.349, 4.735], [6.814, 10.615, 7.7], [4.612, 5.559, 3.555], [4.088, 1.854, 8.296], [3.557, 2.756, 2.958], [8.134, 3.069, 8.606], [7.449, 8.27, 9.545], [7.798, 4.452, 0.704], [9.83, 4.64, 2.69], [7.247, 5.885, 7.144], [8.152, 10.642, 1.959], [9.802, 9.673, 8.915], [9.244, 2.28, 1.111], [5.315, 0.075, 3.014], [1.694, 8.025, 9.425], [2.688, 7.302, 4.378], [8.022, 8.449, 6.576], [0.178, 5.375, 10.572], [1.575, 1.319, 4.851], [1.576, 3.062, 0.742], [4.487, 4.566, 0.657], [5.109, 4.52, 8.199]], "O": [[4.384, 6.963, 4.732], [0.45, 9.595, 1.233], [0.455, 8.769, 8.194], [6.407, 9.708, 9.194], [4.169, 9.372, 5.867], [5.069, 0.699, 7.327], [3.034, 0.862, 5.733], [9.568, 8.089, 5.886], [8.356, 0.843, 0.444], [4.296, 5.112, 9.677], [8.565, 3.236, 10.317], [5.63, 9.141, 3.664], [9.048, 8.669, 10.132], [6.275, 6.151, 3.124], [9.147, 5.622, 0.518], [10.362, 4.319, 4.364], [9.588, 3.258, 7.586], [2.235, 9.784, 9.76], [0.823, 6.055, 1.459], [4.109, 5.971, 1.795], [8.622, 9.901, 7.598], [3.911, 3.42, 7.546], [0.532, 10.526, 5.733], [9.001, 5.545, 6.716], [7.854, 8.944, 1.903], [0.035, 3.361, 1.599], [1.659, 1.35, 0.515], [2.439, 5.599, 3.848], [4.804, 2.029, 9.828], [7.522, 4.572, 5.003], [3.158, 3.547, 1.369], [2.807, 7.544, 0.106], [8.534, 2.281, 5.291], [5.493, 0.952, 4.688], [0.758, 2.368, 6.024], [2.387, 1.354, 8.335], [9.038, 6.228, 3.114], [6.349, 7.316, 10.486], [9.623, 0.85, 2.523], [3.921, 1.092, 2.576], [6.134, 4.164, 0.836], [7.712, 7.416, 8.025], [1.441, 0.318, 3.295], [8.363, 3.542, 2.234], [6.624, 9.508, 6.274], [1.422, 5.052, 6.378], [4.824, 3.79, 3.633], [4.984, 9.901, 1.238], [1.095, 3.957, 9.964], [2.144, 2.862, 3.986], [5.429, 6.091, 7.441], [2.606, 8.115, 2.784], [2.816, 7.795, 8.046], [10.161, 9.138, 3.451], [0.566, 6.57, 9.367], [7.521, 1.484, 8.199], [10.496, 0.62, 8.964], [6.762, 0.932, 2.442], [6.918, 4.286, 8.154], [1.515, 8.009, 5.474], [7.069, 7.199, 5.518]], "Si": [[0.129, 10.386, 2.607], [4.542, 0.31, 5.804]], "Y": [[6.879, 2.73, 3.947], [9.638, 1.182, 6.779], [2.254, 9.689, 7.1], [4.555, 7.223, 9.147], [1.49, 3.424, 7.766], [6.162, 0.745, 0.002], [2.757, 10.079, 1.38], [0.153, 6.7, 7.123], [9.651, 7.738, 1.521], [5.853, 7.89, 1.849]]}}, "structure_relaxed_by_dft": {"cubic_cell_side_angstrom": 10.662, "positions_angstrom": {"Al": [[7.636, 6.114, 4.187], [1.428, 0.658, 9.622], [9.11, 3.966, 5.792], [5.536, 8.303, 5.223], [0.09, 8.965, 5.043], [2.474, 6.745, 1.643], [1.451, 4.345, 4.739], [6.799, 10.599, 7.706], [4.609, 5.55, 3.546], [4.084, 1.854, 8.282], [3.553, 2.753, 2.953], [8.119, 3.063, 8.609], [7.443, 8.246, 9.547], [7.786, 4.456, 0.706], [9.813, 4.594, 2.72], [7.243, 5.876, 7.127], [8.142, 10.62, 1.951], [9.787, 9.677, 8.919], [9.233, 2.268, 1.112], [5.319, 0.076, 3.003], [1.699, 8.03, 9.421], [2.684, 7.295, 4.375], [8.013, 8.444, 6.572], [0.171, 5.386, 10.559], [1.574, 1.316, 4.847], [1.564, 3.065, 0.753], [4.478, 4.56, 0.641], [5.103, 4.526, 8.183]], "O": [[4.385, 6.949, 4.715], [0.454, 9.584, 1.216], [0.448, 8.776, 8.191], [6.384, 9.675, 9.191], [4.163, 9.343, 5.869], [5.054, 0.676, 7.332], [3.039, 0.848, 5.714], [9.556, 8.097, 5.88], [8.353, 0.83, 0.432], [4.286, 5.121, 9.656], [8.555, 3.23, 10.315], [5.616, 9.133, 3.661], [9.038, 8.662, 10.127], [6.276, 6.136, 3.113], [9.127, 5.631, 0.491], [10.355, 4.297, 4.386], [9.564, 3.25, 7.58], [2.242, 9.788, 9.743], [0.838, 6.065, 1.438], [4.103, 5.958, 1.787], [8.601, 9.897, 7.602], [3.925, 3.415, 7.518], [0.535, 10.522, 5.717], [9.001, 5.546, 6.718], [7.842, 8.923, 1.904], [0.031, 3.353, 1.62], [1.652, 1.354, 0.52], [2.431, 5.595, 3.847], [4.779, 2.033, 9.826], [7.51, 4.572, 5.021], [3.152, 3.545, 1.367], [2.825, 7.562, 0.106], [8.526, 2.273, 5.284], [5.504, 0.943, 4.688], [0.764, 2.367, 6.031], [2.384, 1.361, 8.323], [9.042, 6.196, 3.113], [6.35, 7.282, 10.485], [9.613, 0.851, 2.508], [3.921, 1.089, 2.579], [6.124, 4.15, 0.829], [7.703, 7.407, 8.017], [1.444, 0.325, 3.287], [8.349, 3.536, 2.235], [6.609, 9.499, 6.273], [1.423, 5.051, 6.38], [4.818, 3.783, 3.638], [4.996, 9.898, 1.235], [1.078, 3.957, 9.966], [2.143, 2.859, 3.987], [5.428, 6.094, 7.418], [2.611, 8.115, 2.781], [2.81, 7.795, 8.032], [10.154, 9.135, 3.438], [0.576, 6.576, 9.358], [7.488, 1.483, 8.211], [10.488, 0.629, 8.956], [6.765, 0.935, 2.437], [6.911, 4.284, 8.144], [1.51, 8.005, 5.466], [7.068, 7.197, 5.507]], "Si": [[0.137, 10.381, 2.591], [4.547, 0.292, 5.798]], "Y": [[6.869, 2.724, 3.951], [9.637, 1.18, 6.771], [2.248, 9.694, 7.096], [4.561, 7.242, 9.117], [1.493, 3.431, 7.771], [6.157, 0.754, 10.657], [2.768, 10.066, 1.371], [0.162, 6.708, 7.116], [9.646, 7.722, 1.518], [5.827, 7.878, 1.845]]}}, "run_times": ["melt and quench on the learned potential PET-MAD-S 1.6 (with VASP's single points, to correct its pressure), 6 runs (99 to 104 atoms): 4,656 to 5,374 s each on 4 vCPUs (AMD EPYC).", "r²SCAN+rVV10 relaxation in VASP, 6 runs (99 to 104 atoms): 205 to 438 s each on 16 vCPUs (AMD EPYC).", "r²SCAN response to a field in VASP, 4 runs (99 to 104 atoms): 743 to 1,232 s each on 16 vCPUs (AMD EPYC, Intel Xeon).", "r²SCAN+rVV10 force constants in VASP, 4 runs (99 to 104 atoms): 530 to 794 s each on 16 vCPUs (AMD EPYC).", "r²SCAN+rVV10 elastic constants in VASP, 6 runs (99 to 104 atoms): 713 to 954 s each on 16 vCPUs (AMD EPYC, Intel Xeon).", "HSE06 levels in VASP, 4 runs (99 to 104 atoms): 152 to 205 s each on 16 vCPUs (AMD EPYC, Intel Xeon).", "r²SCAN optical spectrum in VASP, 4 runs (99 to 104 atoms): 536 to 1,183 s each on 16 vCPUs (AMD EPYC)."]}